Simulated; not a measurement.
{"material": "amorphous Hf₆₀Ti₃₅Lu₅ oxide", "family": "amorphous high-κ oxides", "design": {"base": "Hf", "second": "Ti", "second_percent": 35, "third": "Lu", "third_percent": 5, "fourth": null, "fourth_percent": 0, "nitrogen": 0}, "nominal_atomic_percent": {"Hf": 20.17, "Lu": 1.68, "O": 66.39, "Ti": 11.76}, "method": "One cell of this glass, which learned potentials quenched from the melt and DFT then relaxed. One cell's values scatter about the glass's. Springs kept the hot anions from pairing. So fast a quench leaves more disorder than a real glass has, and the composition may really crystallise or unmix. VASP then calculated the cells in r²SCAN+rVV10 at one k-point, without spin. A cell counts as relaxed if no force is over 0.15 eV/Å. A learned potential proposes how the ions follow a strain or a field, and directions in which it slides are pinned. That can leave one cell's modulus a fifth too high. The moduli are Voigt's averages, an upper bound. Neighbours are counted within 1.32 times the cation's usual distance to its three nearest anions, and their means are over the cations. The mean bond length averages each kind of bond's median. The formation energy is from the elements' crystals and molecules, whose runs had their own cutoff and k-meshes, with no correction. The electrons' responses are plain r²SCAN's. The spectrum is of independent electrons on a finer mesh, with the empty bands raised by HSE06's shift. Tauc's line is fitted where α is 30,000 to 200,000 per cm, and no gap is given where it ends well below the cells' lowest transitions. The index is at 633 nm, from ε∞ in a finite field, with that spectrum's dispersion.", "check_against_measurements": {"summary": "Against measurements on dense films and bulk glasses of oxides and oxynitrides, this method's mean error, and its root-mean-square error in a change, were: density 1% low and 5% (45 cases); Young's modulus 18% low and 21% (29 cases); index 1% high and 3% (34 cases); dielectric constant κ 3% low and 37% (76 cases); Tauc gap 13% low and 23% (31 cases, and 1 with no value). Over amorphous materials of all sorts, they were 1% high and 2% for 50 bond lengths, and 1% high and 13% for 53 coordination numbers. No formation energy or thermal conductivity was compared.", "properties": {"density": {"bar": "met", "least_change_taken_as_resolved": "12%"}, "Young's modulus": {"bar": "missed, with an error in a change of 21% (23% among films), against a bar of 11% and 64% for predicting no change", "least_change_taken_as_resolved": "26%"}, "refractive index": {"bar": "missed, with an error in a change of 4.1% among films, against a bar of 3.5% and 19% for predicting no change", "least_change_taken_as_resolved": "7%"}, "dielectric constant κ": {"bar": "missed, with an error in a change of 37% (45% among films), against a bar of 15% and 90% for predicting no change", "least_change_taken_as_resolved": "57%"}, "Tauc gap": {"bar": "missed, with an error in a change of 23%, against a bar of 9% and 39% for predicting no change", "least_change_taken_as_resolved": "26%"}, "mean bond length": {"bar": "missed, with an error in a change of 2.7% among films, against a bar of 2% and 22% for predicting no change", "least_change_taken_as_resolved": "4%"}, "mean coordination number": {"bar": "missed, with an error in a change of 13% (15% among films), against a bar of 10% and 69% for predicting no change", "least_change_taken_as_resolved": "17%"}}}, "atoms_in_the_cell": {"Hf": 21, "O": 66, "Ti": 12}, "density_g_per_cm3": 7.491, "youngs_modulus_gpa": 149.634, "mean_coordination": 6.273, "mean_bond_length_angstrom": 2.058, "formation_energy_ev_per_atom": -3.581, "static_dielectric_constant": 20.194, "refractive_index": 2.184, "tauc_gap_ev": 4.301, "bulk_modulus_gpa": 117.229, "shear_modulus_gpa": 58.121, "electronic_dielectric_constant": 4.582, "hse06_gap_between_levels_at_gamma_ev": 4.36, "failures": [], "structure_from_the_learned_potential": {"cubic_cell_side_angstrom": 10.631, "positions_angstrom": {"Hf": [[1.108, 4.406, 8.487], [8.102, 1.822, 0.679], [3.635, 0.551, 3.718], [2.409, 10.401, 0.698], [9.363, 8.811, 7.325], [5.365, 8.244, 5.112], [1.325, 1.328, 5.96], [3.636, 3.248, 6.518], [0.373, 4.323, 0.995], [8.501, 3.748, 8.53], [4.406, 8.613, 8.35], [3.369, 3.185, 1.501], [2.179, 7.607, 2.294], [1.757, 7.267, 6.084], [6.9, 6.626, 7.689], [6.548, 2.661, 3.612], [9.119, 5.123, 5.631], [1.845, 4.882, 4.046], [0.472, 1.496, 2.887], [9.326, 8.191, 4.343], [9.976, 8.984, 1.28]], "O": [[3.52, 1.459, 5.534], [3.652, 4.745, 2.954], [8.27, 3.889, 4.252], [2.855, 7.613, 9.112], [6.691, 0.557, 10.269], [3.563, 8.207, 6.366], [7.123, 0.875, 2.361], [3.295, 5.211, 5.648], [10.155, 1.693, 4.789], [8.077, 2.253, 7.172], [6.059, 8.541, 7.031], [8.981, 9.775, 3.019], [5.886, 6.316, 5.822], [4.675, 2.162, 3.001], [4.446, 4.7, 0.42], [1.248, 5.741, 2.162], [10.148, 4.376, 9.715], [10.091, 7.231, 0.004], [8.661, 9.865, 5.65], [0.204, 8.989, 8.691], [9.898, 2.489, 1.535], [1.634, 0.336, 4.239], [5.288, 10.086, 4.183], [9.15, 10.536, 0.123], [6.957, 3.008, 9.848], [8.191, 7.855, 8.796], [10.129, 4.106, 7.182], [5.072, 6.588, 8.676], [0.247, 8.508, 5.803], [2.528, 1.328, 2.034], [8.67, 7.127, 6.306], [9.112, 5.289, 1.284], [1.429, 8.576, 0.52], [0.915, 6.416, 7.8], [8.429, 10.3, 8.349], [3.242, 4.636, 8.32], [0.547, 10.595, 1.637], [4.319, 1.929, 0.213], [0.162, 8.058, 2.886], [2.319, 7.052, 4.182], [7.626, 4.848, 7.006], [7.629, 5.525, 9.391], [4.485, 1.935, 8.07], [9.327, 2.045, 9.518], [5.323, 3.546, 5.38], [6.801, 6.223, 1.406], [6.067, 4.748, 3.249], [2.347, 10.575, 7.247], [1.672, 5.722, 10.127], [7.19, 8.44, 4.197], [10.397, 0.688, 7.205], [7.409, 3.31, 1.871], [4.846, 6.962, 3.558], [0.415, 5.733, 5.209], [3.647, 10.227, 9.595], [1.279, 0.705, 9.772], [1.899, 3.346, 0.117], [8.749, 6.295, 3.818], [7.292, 1.217, 4.863], [8.006, 8.378, 0.73], [1.893, 2.52, 7.755], [3.156, 9.48, 2.389], [5.861, 8.839, 9.701], [3.75, 7.005, 1.049], [1.831, 3.244, 5.346], [1.337, 3.357, 2.729]], "Ti": [[10.095, 0.492, 9.141], [7.9, 5.088, 2.67], [0.997, 7.467, 9.49], [5.566, 1.849, 9.605], [8.29, 6.57, 0.095], [8.833, 1.135, 6.068], [2.766, 0.952, 8.565], [3.641, 5.802, 9.697], [7.303, 10.316, 3.775], [4.948, 5.262, 4.705], [4.998, 5.977, 1.894], [7.487, 9.458, 9.86]]}}, "structure_relaxed_by_dft": {"cubic_cell_side_angstrom": 10.604, "positions_angstrom": {"Hf": [[1.1, 4.373, 8.471], [8.075, 1.816, 0.68], [3.626, 0.552, 3.707], [2.421, 10.394, 0.697], [9.327, 8.786, 7.314], [5.361, 8.231, 5.093], [1.306, 1.322, 5.946], [3.63, 3.24, 6.496], [0.362, 4.319, 0.993], [8.468, 3.739, 8.515], [4.405, 8.594, 8.312], [3.348, 3.18, 1.493], [2.19, 7.594, 2.293], [1.767, 7.241, 6.086], [6.884, 6.605, 7.666], [6.527, 2.663, 3.601], [9.095, 5.106, 5.621], [1.839, 4.878, 4.032], [0.463, 1.493, 2.878], [9.328, 8.162, 4.339], [9.972, 8.965, 1.276]], "O": [[3.508, 1.45, 5.525], [3.644, 4.743, 2.948], [8.257, 3.87, 4.233], [2.855, 7.59, 9.068], [6.654, 0.552, 10.257], [3.578, 8.198, 6.337], [7.13, 0.88, 2.363], [3.284, 5.219, 5.642], [10.121, 1.696, 4.79], [8.008, 2.232, 7.185], [6.075, 8.525, 7.012], [8.981, 9.748, 3.012], [5.884, 6.304, 5.797], [4.66, 2.161, 2.973], [4.437, 4.674, 0.416], [1.258, 5.735, 2.146], [10.11, 4.372, 9.691], [10.081, 7.204, 0.008], [8.644, 9.844, 5.635], [0.189, 8.965, 8.69], [9.867, 2.484, 1.53], [1.623, 0.336, 4.224], [5.281, 10.071, 4.182], [9.124, 10.513, 0.132], [6.916, 3.001, 9.836], [8.174, 7.824, 8.798], [10.1, 4.067, 7.162], [5.058, 6.563, 8.637], [0.248, 8.476, 5.808], [2.503, 1.336, 2.04], [8.652, 7.101, 6.295], [9.095, 5.291, 1.284], [1.452, 8.559, 0.517], [0.901, 6.388, 7.788], [8.392, 10.271, 8.348], [3.225, 4.611, 8.295], [0.559, 10.572, 1.62], [4.249, 1.891, 0.19], [0.183, 8.038, 2.879], [2.31, 7.038, 4.181], [7.6, 4.824, 6.979], [7.603, 5.5, 9.364], [4.472, 1.94, 8.038], [9.294, 2.043, 9.498], [5.305, 3.536, 5.34], [6.785, 6.206, 1.38], [6.056, 4.744, 3.234], [2.322, 10.532, 7.217], [1.673, 5.708, 10.099], [7.19, 8.419, 4.186], [10.346, 0.687, 7.199], [7.389, 3.311, 1.859], [4.827, 6.962, 3.537], [0.414, 5.726, 5.203], [3.652, 10.191, 9.543], [1.281, 0.689, 9.742], [1.878, 3.338, 0.098], [8.722, 6.278, 3.815], [7.264, 1.216, 4.855], [7.996, 8.363, 0.749], [1.887, 2.499, 7.722], [3.162, 9.467, 2.382], [5.844, 8.782, 9.688], [3.743, 6.975, 1.023], [1.836, 3.239, 5.32], [1.326, 3.356, 2.716]], "Ti": [[10.069, 0.49, 9.126], [7.883, 5.072, 2.657], [1.006, 7.447, 9.476], [5.536, 1.841, 9.575], [8.273, 6.572, 0.076], [8.782, 1.145, 6.059], [2.76, 0.936, 8.533], [3.63, 5.787, 9.674], [7.303, 10.28, 3.775], [4.928, 5.259, 4.686], [4.993, 5.962, 1.879], [7.458, 9.434, 9.855]]}}, "run_times": ["melt and quench on the learned potential PET-MAD-S 1.6 (with VASP's single points, to correct its pressure), 6 runs (98 to 101 atoms): 8,720 to 18,555 s each on 4 vCPUs (AMD EPYC).", "r²SCAN+rVV10 relaxation in VASP, 6 runs (98 to 101 atoms): 823 to 5,444 s each on 16 vCPUs (AMD EPYC, Intel Xeon).", "r²SCAN response to a field in VASP, 4 runs (98 to 101 atoms): 2,016 to 2,716 s each on 16 vCPUs (AMD EPYC).", "r²SCAN+rVV10 force constants in VASP, 4 runs (98 to 101 atoms): 870 to 1,207 s each on 16 vCPUs (AMD EPYC, Intel Xeon).", "r²SCAN+rVV10 elastic constants in VASP, 6 runs (98 to 101 atoms): 1,502 to 3,693 s each on 16 vCPUs (AMD EPYC).", "HSE06 levels in VASP, 4 runs (98 to 101 atoms): 253 to 488 s each on 16 vCPUs (AMD EPYC, Intel Xeon).", "r²SCAN optical spectrum in VASP, 4 runs (98 to 101 atoms): 663 to 1,875 s each on 16 vCPUs (AMD EPYC, Intel Xeon)."]}